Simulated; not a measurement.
{"formula": "ScPdAu6", "space_group": "C2/m", "property": "optical response and colour of a metal", "method": {"name": "r²SCAN", "program": "dft", "known_error": "In our tests on 21 metals, its reflectance near 633 nm missed the measured one by 4 percentage points in the median, but by 19 to 28 in copper, TiN and AuAl₂, and in an earlier test by 38 in VN."}, "notes": ["The spectrum is that of independent particles, without local fields or spin–orbit coupling. The free electrons' damping isn't calculated, but taken as 0.1 eV. The transitions between bands are smeared by 0.1 eV, and their lifetimes, which would smooth peaks and dips, are left out.", "A reflectance is a flat surface's at normal incidence, and the colour is that of its mirror reflection in daylight. They and ε are means over polarisations. The film is free-standing and has that mean ε, and the sunlight is AM1.5G. The sphere is far smaller than the wavelength, and a value for a range is a mean over photon energy. The dip is the lowest clear local minimum from 390 to 750 nm, and its place is only rough.", "r²SCAN puts the filled d bands of Au too high, so any transitions from them begin too low, in a true metal by some tenths of an eV.", "The lowest plasmon is taken as the first energy at which ε₁ rises through zero with an ε₂ under 2, or under 5 if that zero is sharp."], "values": {"unscreened_plasma_energy_of_free_electrons_eV": 4.92, "least_unscreened_plasma_energy_over_polarisations_eV": 4.55, "polarisation_of_plasmon_and_onset": "in the direction in which the crystal conducts best", "lowest_plasmon_eV": null, "interband_onset_eV": null, "reflectance_percent": {"450 nm": 53, "550 nm": 49, "633 nm": 52, "650 nm": 53}, "permittivity_at_633_nm": {"ε1": -1.3, "ε2": 15}, "dip_in_reflectance": {"wavelength_nm": 570, "reflectance_percent": 49}, "interband_ε2": {"0.5 eV": 84, "0.75 eV": 51, "1 eV": 31, "1.25 eV": 19, "1.5 eV": 19, "2 eV": 15, "3 eV": 15, "5 eV": 6.6}, "plasmonic_quality_−ε1/ε2_at_633_nm": 0.08, "colour_CIELAB": {"L*": 76, "a*": 2, "b*": -3, "C*": 3}, "sunlight_absorbed_by_an_opaque_piece_percent": 39, "daylight_through_a_10_nm_film_percent": 27, "width_of_hyperbolic_range_eV": 0.0, "absorption_of_a_small_sphere_in_water_um2_per_um3": {"400 to 700 nm": 16, "700 to 1350 nm": 6.2}, "mean_interband_ε2_from_800_to_2500_nm": 37}, "structure": {"cell": {"a": 9.113, "b": 4.123, "c": 8.331, "beta": 117.48}, "sites": [["Sc", "2a", 0, 0, 0], ["Pd", "2c", 0, 0, 0.5], ["Au", "4i", 0.2467, 0, 0.3754], ["Au", "4i", 0.2498, 0, 0.8723], ["Au", "4i", 0.4987, 0, 0.2503]], "relaxed_in": "r²SCAN", "starting_structure": "a calculated one from the Alexandria database"}, "ground_state": {"method": "r²SCAN", "program": "dft", "energy_above_hull_meV_per_atom": 30, "magnetic_order": "none"}, "notes_on_the_results": {"notes": ["The free electrons' plasma energy is 4.92 eV (5.2 at 4° from a, 5.0 along b and 4.5 nearly perpendicular to the ab plane). The plasmon is given for light polarised in the direction in which the crystal conducts best. That polarisation's ε₁ first rises through zero at 1.89 eV, but with an ε₂ of 15 that is too damped to count as a plasmon. That polarisation has no plasmon up to 24 eV.", "For light polarised in the direction in which the crystal conducts best, the ε₂ of the transitions between bands is already over 1 at 0.3 eV, the lowest energy that is looked at, so no onset is given.", "At 633 nm, by axis, ε is −6.1 + 15i along b, 0.65 + 15i at 8° from c and 1.6 + 16i nearly perpendicular to the bc plane. Depending on the polarisation, the reflectance runs from 48 to 59%, a contrast of 11 points.", "The absorption of a small sphere of it in water has no strong, clear peak between 0.5 and 5 eV, but rises to 76 μm² per μm³ by 5 eV. The sphere's plasmon needs ε₁ near −3.5 and a small ε₂.", "From 1.83 eV to 2.61 eV, ε₁ is negative for one polarisation and positive for another, and that is the widest of several such stretches. But to count as hyperbolic it has to be larger in size than ε₂ in both, and no such range is 0.05 eV wide. Within that stretch it comes nearest at 2.14 eV, where ε is −2.7 + 14i along b and 3.3 + 17i at 48° from a."]}, "run_times": {"this_property": ["r²SCAN single point with independent-particle optics (8 atoms, 480 k-points, 240-point k-mesh for the optics, 125 bands, k·p interpolation between the k-points): 3.0 min on 4 vCPUs (AMD EPYC)."]}}